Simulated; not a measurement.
{"formula": "Tl3Pb2US6", "space_group": "C2/m", "property": "refractive index and optical absorption", "method": {"name": "r²SCAN+rVV10 by independent particles, moved to HSE06's gap, without excitons, local fields, phonons or spin–orbit coupling", "program": "dft", "known_error": "We have no test on magnets, and in our tests on 54 other crystals with direct gaps over 1.2 eV, it missed the refractive index measured below the gap by 3% on average."}, "notes": ["Spin–orbit coupling, which is left out, splits a partly filled f shell, and may change the gap and this spectrum markedly.", "The onsets share the error of HSE06's gap. We have no test on such magnets, and in our tests on four magnetic dioxides of actinides HSE06 missed the measured gap by 0.3 eV on average.", "The remaining notes are on the crystal's structure and ground state.", "A partly filled 5f shell has several states in r²SCAN, and a calculation can end in one that is up to 0.1 eV per atom above the lowest, with another gap and another ranking of the magnetic orders.", "The ground state's moments on uranium are the spins alone, without the orbital moments that spin–orbit coupling brings. The real moments on uranium, and their order, may be quite different, or they may vanish.", "r²SCAN puts the filled 5f levels of uranium too high and the empty ones too low, so the real gap may be much wider than r²SCAN's.", "With spin–orbit coupling a gap in r²SCAN+rVV10 is usually too narrow, so it needn't be nearer the real one than the gap without.", "r²SCAN+rVV10 can choose the wrong magnetic order, or give one to a crystal that really has none."], "values": {"refractive_index_at_long_wavelengths": 2.83, "electronic_permittivity": 8.01, "refractive_index_at_589_nm": 3.1, "refractive_index_at_589_nm_by_polarisation": {"at 6° from c": 3.06, "nearly perpendicular to the bc plane": 3.12, "along b": 3.13}, "birefringence_at_long_wavelengths": 0.042, "birefringence_at_589_nm": 0.07, "abbe_number": null, "onset_of_direct_absorption_at_1_per_μm_eV": 2.74, "onset_above_band_gap_eV": 0.37, "onset_of_direct_absorption_at_10_per_μm_eV": 2.88, "direct_absorption_at_589_nm_per_μm": 0, "efficiency_of_an_ideal_solar_cell_0.5_μm_thick_by_direct_absorption_percent": 8.2}, "structure": {"cell": {"a": 7.268, "b": 12.421, "c": 7.608, "beta": 107.89}, "sites": [["Tl", "2a", 0, 0, 0], ["Tl", "4g", 0, 0.328, 0], ["Pb", "4h", 0, 0.166, 0.5], ["U", "2d", 0, 0.5, 0.5], ["S", "4i", 0.2751, 0, 0.7179], ["S", "8j", 0.2175, 0.3498, 0.7047]], "relaxed_in": "r²SCAN+rVV10", "starting_structure": "a calculated one from the Alexandria database"}, "ground_state": {"method": "r²SCAN+rVV10", "program": "dft", "energy_above_hull_meV_per_atom": 0, "magnetic_order": "antiferromagnetic"}, "notes_on_the_results": {"notes": ["Every transition is moved up by 0.87 eV, which makes the least direct gap 2.37 eV, as in HSE06. That is also its band gap, to within 0.02 eV.", "The transition across r²SCAN+rVV10's least direct gap is forbidden or nearly so: its Kane energy 2|p|²/m is under 0.01 eV. The first transition at that point whose mean Kane energy is 1 eV or more lies 1.02 eV higher.", "Direct absorption that is under 1 per μm, but can still matter in a thick piece, begins at the least direct gap of 2.37 eV.", "The polarisations' onsets lie close together: their spread, from where one reaches 1 per μm to where all do, is 0.05 eV.", "Up to 9 eV, the mean ε₂, smoothed by 0.1 eV, has a peak of 19 at 5.2 eV.", "The mean index rises by 0.2866 from 656 to 486 nm, for an Abbe number of 7.3, which doesn't count, since the crystal absorbs at or near those wavelengths.", "Sunlight (AM1.5G) offers 8.0 mA/cm² above the band gap of 2.36 eV, of which a film 500 nm thick on a mirror, with no reflection at its front, absorbs 4.3. With only the radiative loss of a perfect absorber with that gap, a film's efficiency would be 8.2%.", "In a magnet one shift for all transitions is crude, and those within an ion's own shell, which colour many such crystals, are missing. With Tl, Pb and uranium, spin–orbit coupling could lower the edge by anything from almost nothing to about 1.2 eV, and no value from this spectrum is corrected for that. If p, d or f levels of Tl, Pb and uranium form a band edge, spin–orbit coupling mixes them, which can brighten a weak or forbidden transition, though not one that parity forbids. r²SCAN+rVV10 misplaces the f levels of uranium, so the transitions from or to them are unreliable."]}, "run_times": {"this_property": ["HSE06 single point with band energies, 2 runs (24 atoms, 12 k-points, bands at 5 k-points, spin-polarised): 22 to 23 min each on 32 vCPUs (Intel Xeon).", "PBEsol+U single point, 2 runs (24 atoms, 4 k-points, spin-polarised): 30 s to 2.7 min each on 4 vCPUs (Intel Xeon).", "PBEsol+U single point (24 atoms, 4 k-points, spin-polarised): 53 s on 16 vCPUs (Intel Xeon).", "PBEsol+U search for the lowest filling of the orbitals (24 atoms, 4 k-points, spin-polarised, light settings): 1.9 min on 4 vCPUs (Intel Xeon).", "r²SCAN+rVV10 single point with independent-particle optics, 2 runs (24 atoms, 60 k-points, spin-polarised): 2.5 min (1 k-point for the optics, 61 empty bands) and 38 min (141 empty bands, k·p interpolation between the k-points) on 16 vCPUs (Intel Xeon).", "Together these used 35 vCPU-hours."]}}